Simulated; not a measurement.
{"formula": "Li2(BF4)F", "space_group": "I4_1/amd", "property": "refractive index and optical absorption", "method": {"name": "r²SCAN by independent particles, moved to HSE06's gap, without excitons, local fields, phonons or spin–orbit coupling", "program": "dft", "known_error": "In our tests on 54 crystals with direct gaps over 1.2 eV, it missed the refractive index measured below the gap by 3% on average, while Abbe numbers were about a quarter too high, and absorption near the edge was often only half the measured."}, "notes": ["The onsets rest on HSE06's gap, which is too narrow in such halides, and leave out excitons, which lower a real edge and so take back part of that error. In our tests on five, that gap lay from 1.5 eV under the measured edge of absorption to 0.3 above it.", "The remaining notes are on the crystal's structure and ground state.", "The gap of a halide in r²SCAN is typically 25 to 35% too narrow, by our tests."], "structure": {"origin_choice": 2, "cell": {"a": 5.171, "c": 11.841}, "sites": [["Li", "8c", 0, 0, 0], ["B", "4b", 0, 0.25, 0.375], ["F", "4a", 0, 0.75, 0.125], ["F", "16h", 0, 0.0275, 0.3079]], "relaxed_in": "r²SCAN", "starting_structure": "a calculated one from the Materials Project"}, "values": {"refractive_index_at_long_wavelengths": 1.35, "electronic_permittivity": 1.81, "refractive_index_at_589_nm": 1.35, "refractive_index_at_589_nm_by_polarisation": {"across c": 1.35, "along c": 1.34}, "birefringence_at_long_wavelengths": 0.009, "birefringence_at_589_nm": 0.009, "abbe_number": 150, "onset_of_direct_absorption_at_1_per_μm_eV": 10.3, "onset_above_band_gap_eV": 0.21, "onset_of_direct_absorption_at_10_per_μm_eV": 12.68, "direct_absorption_at_589_nm_per_μm": 0, "efficiency_of_an_ideal_solar_cell_0.5_μm_thick_by_direct_absorption_percent": 0.0}, "ground_state": {"method": "r²SCAN", "program": "dft", "energy_above_hull_meV_per_atom": 29, "magnetic_order": "none"}, "notes_on_the_results": {"notes": ["Every transition is moved up by 1.46 eV, which makes the least direct gap 10.18 eV, as in HSE06. The band gap in HSE06 is 10.09 eV, and without phonons nothing is absorbed between the two.", "The transition across r²SCAN's least direct gap, at Γ, is forbidden or nearly so: its Kane energy 2|p|²/m is under 0.01 eV. The first transition at that point whose mean Kane energy is 1 eV or more lies 0.11 eV higher.", "Some polarisation reaches 1 per μm at 10.29 eV, and at 10.57 eV all of them do, a spread of 0.28 eV. By axis, it is first reached at 10.29 eV across c and 10.57 eV along c.", "Up to 17 eV, the mean ε₂, smoothed, has a peak of 1.6 at 15.1 eV."]}, "run_times": {"this_property": ["HSE06 single point with band energies (16 atoms, 32 k-points, bands at 2 k-points): 10 s on 16 vCPUs (AMD EPYC).", "r²SCAN single point with independent-particle optics, 2 runs (16 atoms, 147 k-points): 10 s (1 k-point for the optics, 35 empty bands) and 78 s (49 empty bands) on 4 vCPUs (AMD EPYC).", "Together these used 8.5 vCPU-minutes."]}}